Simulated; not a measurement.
{"formula": "RbPaN2", "space_group": "R-3m", "property": "refractive index and optical absorption", "method": {"name": "r²SCAN with spin–orbit coupling, by independent particles, with the shift that would give HSE06's gap without the coupling, and without excitons, local fields or phonons", "program": "dft", "known_error": "In our tests it missed 15 measured gaps of compounds of Tl, Pb or Bi by 0.4 eV on average, mostly too low, and eight refractive indices were 4% too high."}, "notes": ["Each transition is smeared by 0.1 eV, which limits how well an onset is placed.", "r²SCAN misplaces the f levels of Pa, so the transitions from or to them are unreliable.", "The remaining notes are on the crystal's structure and ground state.", "Few compounds of Pa have been made, so a missing competing phase is likelier than usual.", "The gap in r²SCAN is typically 20 to 30% too narrow, by our tests.", "With spin–orbit coupling a gap in r²SCAN is usually too narrow, so it needn't be nearer the real one than the gap without."], "structure": {"cell": {"a": 3.608, "c": 20.133}, "sites": [["Rb", "3a", 0, 0, 0], ["Pa", "3b", 0, 0, 0.5], ["N", "6c", 0, 0, 0.2176]], "relaxed_in": "r²SCAN", "starting_structure": "a calculated one from the Alexandria database"}, "values": {"refractive_index_at_long_wavelengths": 2.37, "electronic_permittivity": 5.6, "refractive_index_at_589_nm": 2.5, "refractive_index_at_589_nm_by_polarisation": {"across c": 2.62, "along c": 2.23}, "birefringence_at_long_wavelengths": 0.329, "birefringence_at_589_nm": 0.398, "abbe_number": 13, "onset_of_direct_absorption_at_1_per_μm_eV": 3.1, "onset_above_band_gap_eV": 0.33, "onset_of_direct_absorption_at_10_per_μm_eV": 3.57, "direct_absorption_at_589_nm_per_μm": 0, "efficiency_of_an_ideal_solar_cell_0.5_μm_thick_by_direct_absorption_percent": 3.5}, "ground_state": {"method": "r²SCAN", "program": "dft", "energy_above_hull_meV_per_atom": 0, "magnetic_order": "none"}, "notes_on_the_results": {"notes": ["Every transition is moved up by 0.80 eV, which without the coupling would make the least direct gap 3.31 eV, as in HSE06. The coupling narrows r²SCAN's least direct gap by 0.34 eV, to 2.17 eV, which the shift makes 2.97 eV. It narrows r²SCAN's band gap by 0.32 eV, and the same change turns the 3.09 eV in HSE06 into 2.77 eV.", "Some polarisation reaches 1 per μm at 3.05 eV, and at 3.22 eV all of them do, a spread of 0.18 eV. By axis, it is first reached at 3.05 eV across c and 3.22 eV along c.", "Up to 10 eV, the mean ε₂, smoothed by 0.1 eV, has peaks of 6.8 at 4.6 eV, 4.3 at 7.8 eV and 4.7 at 8.8 eV.", "Sunlight (AM1.5G) offers 3.3 mA/cm² above the band gap of 2.77 eV, of which a film 500 nm thick on a mirror, with no reflection at its front, absorbs 1.5 by direct transitions. With only the radiative loss of a perfect absorber with that gap, a film's efficiency would be 3.5%.", "Without the coupling, by the same functional and shift, absorption would reach 1 per μm at 3.44 eV, which is 0.35 eV above its band gap of 3.09 eV; the spread between polarisations would be 0.08 eV; the index at 589 nm would be 2.50; the Abbe number would be 13.4; a film's efficiency would be 1.5%."]}, "run_times": {"this_property": ["r²SCAN single point (4 atoms, 196 k-points): 4 s on 4 vCPUs (Intel Xeon).", "HSE06 single point with band energies (4 atoms, 196 k-points, bands at 3 k-points): 66 s on 16 vCPUs (Intel Xeon).", "r²SCAN+SOC single point with band energies (4 atoms, 196 k-points, with a search for the band edges over many further k-points): 8 s on 4 vCPUs (Intel Xeon).", "r²SCAN+SOC single point with independent-particle optics (4 atoms, 256 k-points, 55,296-point k-mesh for the optics, 56 empty bands): 12 min on 32 vCPUs (Intel Xeon).", "r²SCAN single point with independent-particle optics (4 atoms, 256 k-points, 55,296-point k-mesh for the optics, 44 bands): 2.0 min on 16 vCPUs (Intel Xeon).", "r²SCAN single point with independent-particle optics (4 atoms, 256 k-points, 44 bands, k·p interpolation between the k-points): 17 s on 4 vCPUs (Intel Xeon).", "Together these used 7.3 vCPU-hours."]}}